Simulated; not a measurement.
{"formula": "La6RuIrAu2", "space_group": "P2_1/c", "property": "Bader charges", "method": {"name": "r²SCAN, with Bader's analysis of the density", "program": "our DFT code", "known_error": "In our tests on over 100 crystals, our DFT code's and VASP's mean charges of an element differed by 0.01 e in the median, and by about 0.3 e at most, in perchlorates, where our DFT code's match a calculation with all the electrons."}, "notes": ["A Bader charge is not an oxidation state: in a salt it's usually smaller, and in an alloy it also counts how the atoms share the space.", "Our own script averages the atoms' charges, and gives any maximum of the density on a bond between two like atoms of a non-metal or metalloid to those atoms.", "Electrons between the atoms, as in an electride, count as an atom's unless the density has a maximum there.", "The values leave out spin–orbit coupling."], "structure": {"cell": {"a": 7.164, "b": 7.877, "c": 12.965, "beta": 123.33}, "sites": [["La", "4e", 0.1112, 0.0365, 0.248], ["La", "4e", 0.2475, 0.6877, 0.0681], ["La", "4e", 0.3822, 0.1837, 0.0676], ["Ru", "2a", 0, 0, 0], ["Ir", "2d", 0.5, 0, 0.5], ["Au", "4e", 0.2969, 0.1034, 0.7508]], "relaxed_in": "r²SCAN", "starting_structure": "a calculated one from the Alexandria database"}, "values": {"mean_charges_e": {"La": 1.24, "Ru": -1.84, "Ir": -1.99, "Au": -1.79}, "mean_basin_volumes_Å3": {"La": 27.0, "Ru": 31.4, "Ir": 33.9, "Au": 39.0}}, "ground_state": {"method": "r²SCAN", "program": "our DFT code", "energy_above_hull_meV_per_atom": 29, "magnetic_order": "none"}, "run_times": {"this_property": ["Our DFT code, r²SCAN single point with Bader charges (20 atoms, 150 k-points): 25 s on 16 vCPUs (AMD EPYC)."]}}